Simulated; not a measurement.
{"material": "amorphous In₈₁Sn₁₁Zn₈ oxide", "nominal_atomic_percent": {"In": 32.21, "O": 60.24, "Sn": 4.37, "Zn": 3.18}, "how_its_cells_were_made": "The learned potential PET-MAD-S 1.6 cooled 6 melts of about 99 atoms (starting temperature 3200 to 3400 K) at 70 to 640 K/ps, with its pressure corrected to DFT's, to 45% of their starting temperature, and then to 300 K in a few ps. VASP, in r²SCAN+rVV10 without spin, then relaxed each glass's atoms and volume at 0 K. Springs kept the hot anions from pairing. So fast a quench leaves more disorder than a real glass has, and the composition may really crystallise or unmix.", "cell": "Number 1 of 6. One cell's values scatter about the glass's.", "atoms_in_the_cell": {"In": 32, "O": 59, "Sn": 4, "Zn": 3}, "structure": {"method": "A learned potential's quench, last relaxed in r²SCAN+rVV10 by our DFT code.", "cubic_cell_side_angstrom": 10.842, "positions_angstrom": {"In": [[10.76, 2.13, 10.82], [9.77, 9.71, 10.38], [7.8, 2.84, 8.22], [2.09, 9.74, 10.4], [4.02, 9.16, 2.14], [6.47, 7.51, 6.89], [3.06, 0.06, 5.49], [5.9, 2.24, 3.53], [9.64, 7.57, 8.29], [7.77, 10.6, 7.37], [7.67, 4.01, 1.68], [7.76, 5.93, 9.83], [5.67, 0.78, 0.51], [3.89, 7.1, 10.31], [4.62, 10.2, 8.19], [6.49, 8.68, 10.36], [1.58, 8.39, 7.51], [4.95, 3.76, 10.43], [9.75, 7.02, 2.13], [10.66, 3.93, 7.95], [6.53, 7.02, 2.77], [9.15, 1.46, 4.41], [6.12, 10.09, 4.7], [0.69, 6.36, 5.05], [3.11, 5.31, 7.34], [2.62, 2.17, 8.93], [8.23, 4.64, 5.07], [0.0, 0.63, 7.58], [0.88, 9.61, 2.91], [1.02, 5.55, 10.37], [3.41, 4.99, 2.44], [8.6, 10.19, 2.18]], "O": [[7.37, 0.5, 3.52], [5.93, 4.95, 2.87], [10.69, 2.86, 4.32], [7.97, 3.09, 3.61], [6.46, 9.21, 8.26], [6.43, 1.32, 7.97], [7.33, 10.32, 0.51], [6.23, 3.52, 5.56], [7.97, 6.46, 7.77], [2.68, 8.16, 0.83], [9.8, 0.52, 0.79], [10.01, 10.46, 3.84], [0.51, 8.48, 9.41], [3.18, 8.82, 8.81], [1.14, 3.56, 9.65], [2.73, 9.39, 3.89], [2.01, 10.74, 1.48], [1.36, 10.22, 6.56], [9.68, 2.21, 8.93], [8.23, 8.25, 3.05], [3.77, 1.99, 0.02], [3.57, 3.84, 5.77], [4.02, 3.06, 2.9], [9.07, 1.07, 6.41], [4.56, 9.38, 6.17], [8.01, 6.01, 1.2], [0.12, 7.84, 3.76], [6.21, 2.63, 1.23], [9.62, 3.47, 1.21], [7.0, 3.98, 9.83], [5.33, 8.52, 3.71], [4.61, 0.39, 2.31], [2.35, 6.3, 9.0], [2.22, 1.46, 4.17], [4.09, 3.68, 8.49], [4.72, 10.13, 10.33], [3.62, 5.17, 0.43], [5.77, 6.8, 9.5], [9.48, 9.98, 8.33], [8.51, 7.98, 10.12], [6.94, 6.31, 4.96], [3.92, 6.28, 3.92], [1.33, 2.77, 1.59], [9.76, 5.42, 3.76], [8.89, 3.92, 6.85], [1.03, 4.79, 6.44], [1.68, 4.68, 3.75], [1.18, 2.31, 7.06], [0.53, 5.73, 1.49], [5.07, 1.04, 5.08], [4.89, 6.19, 6.65], [7.66, 9.13, 5.82], [10.47, 7.73, 6.42], [3.65, 1.03, 7.46], [5.4, 7.83, 1.14], [2.38, 7.08, 6.13], [10.38, 8.87, 1.36], [1.19, 0.64, 9.53], [10.07, 5.61, 9.24]], "Sn": [[5.19, 5.12, 4.96], [1.7, 3.15, 5.23], [2.9, 1.6, 2.11], [0.07, 4.04, 2.63]], "Zn": [[4.98, 2.37, 6.71], [9.4, 8.69, 4.87], [3.71, 7.95, 4.98]]}}, "density": {"method": "The volume that VASP's r²SCAN+rVV10 gave after the learned potential's quench.", "known_error": "It was 4% from the measured density (root mean square) in 45 oxide glasses and dense films.", "g_per_cm3": 6.89}, "thermal_conductivity": {"method": "Calculated by the harmonic theory of Allen and Feldman, in r²SCAN+rVV10 without spin, by our plane-wave PAW DFT code. That relaxed the cell's atoms again at its volume, to 0.003 eV/Å, and found its force constants by perturbation theory, at 500 eV and Γ. They were interpolated to 4×4×4 wavevectors, with the long-ranged forces of the Born charges. A mode's diffusivity sums its couplings to the others by the heat flux, and we gave that sum's delta function a Gaussian's standard deviation of 1 meV, which is four spacings of the lower half of the modes. The modes have Bose–Einstein statistics, and the structure is frozen at every temperature. Anharmonicity, the long free paths of sound waves, any electrons' heat and a film's interfaces are left out.", "known_error": "It usually reads low, and it failed its check on films. For about 55 bulk oxide glasses at room temperature, it gave a median 0.8 of the measured value, and 0.65 to 1.1 for eight in ten. About a quarter of those were measured as diffusivities, which we multiplied by our own heat capacities. For 19 oxide and nitride films the median was 0.8 too, but that range was 0.5 to 1.6, and it predicted the changes between one laboratory's films no better than assuming none. In–Zn and In–Ga–Zn oxides read 0.45 to 0.75, and no oxide of Hf or Zr could be checked. Other temperatures are nearly unchecked, and the cold values can be much lower still, as Si₃N₄'s was at 100 K.", "at_300_k_w_per_m_k": 0.82, "along_x_y_and_z_at_300_k_w_per_m_k": [0.844, 0.844, 0.773], "by_temperature_w_per_m_k": {"100 K": 0.465, "150 K": 0.61, "200 K": 0.708, "250 K": 0.775, "300 K": 0.82, "400 K": 0.874, "500 K": 0.903, "600 K": 0.92}}, "dielectric_response": {"method": "Perturbation theory in r²SCAN+rVV10 by our DFT code, on a shifted 2×2×2 mesh, with the ions' part from the harmonic modes at Γ. One soft mode can dominate that part in a cell.", "known_error": "These weren't themselves checked against measurements. In 356 oxide cells both constants were a median 2% above those of a method in VASP, whose static constant erred by about 25% against measured oxides. That one was 1.6 to 1.8 times too high for five of nine films with much La or Zr, and only 0.4 to 0.6 of the four highest measured constants, those of Nb₂O₅, SrTa₂O₆, LaLuO₃ and a bismuth borate.", "electronic_dielectric_constant": 4.55, "static_dielectric_constant": 18.7, "mean_born_charges_e": {"In": 3.27, "O": -2.17, "Sn": 4.03, "Zn": 2.31}}, "notes_on_the_results": {"remarks": ["3 of the 6 melts showed Bragg peaks at first, and ended amorphous only when cooled again, faster."]}, "run_times": ["r²SCAN+rVV10 relaxation, perturbation theory with a field and Allen–Feldman sums in our DFT code (98 atoms): 631 s on 16 vCPUs (AMD EPYC)."]}